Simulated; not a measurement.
{"material": "amorphous Al₇₈Si₁₇Sr₅ oxide", "family": "silicate glasses and oxynitrides", "design": {"base": "Al", "second": "Si", "second_percent": 17, "third": "Sr", "third_percent": 5, "fourth": null, "fourth_percent": 0, "nitrogen": 0}, "nominal_atomic_percent": {"Al": 30.47, "O": 60.94, "Si": 6.64, "Sr": 1.95}, "method": "One cell of this glass, which learned potentials quenched from the melt and DFT then relaxed. One cell's values scatter about the glass's. Springs kept the hot anions from pairing. So fast a quench leaves more disorder than a real glass has, and the composition may really crystallise or unmix. VASP then calculated the cells in r²SCAN+rVV10 at one k-point, without spin. A learned potential proposes how the ions follow a strain or a field, and directions in which it slides are pinned. That can leave one cell's modulus a fifth too high. The moduli are Voigt's averages, an upper bound. Neighbours are counted within 1.32 times the cation's usual distance to its three nearest anions, and their means are over the cations. The mean bond length averages each kind of bond's median. The formation energy is from the elements' crystals and molecules, with no correction. The electrons' responses are plain r²SCAN's. The spectrum is of independent electrons on a finer mesh, with the empty bands raised by HSE06's shift. Tauc's line is fitted where α is 30,000 to 200,000 per cm, and no gap is given where it ends well below the cells' lowest transitions. The index is at 633 nm, from ε∞ in a finite field, with that spectrum's dispersion.", "check_against_measurements": {"summary": "Against measurements on dense films and bulk glasses of oxides and oxynitrides, this method's mean error, and its root-mean-square error in a change, were: density 1% low and 5% (45 cases); Young's modulus 18% low and 21% (29 cases); index 1% high and 3% (34 cases); dielectric constant κ 3% low and 37% (76 cases); Tauc gap 13% low and 23% (31 cases, and 1 with no value). Over amorphous materials of all sorts, they were 1% high and 2% for 50 bond lengths, and 1% high and 13% for 53 coordination numbers. No formation energy or thermal conductivity was compared.", "properties": {"density": {"bar": "met", "least_change_taken_as_resolved": "12%"}, "Young's modulus": {"bar": "missed, with an error in a change of 21% (23% among films), against a bar of 11% and 64% for predicting no change", "least_change_taken_as_resolved": "26%"}, "refractive index": {"bar": "missed, with an error in a change of 4.1% among films, against a bar of 3.5% and 19% for predicting no change", "least_change_taken_as_resolved": "7%"}, "dielectric constant κ": {"bar": "missed, with an error in a change of 37% (45% among films), against a bar of 15% and 90% for predicting no change", "least_change_taken_as_resolved": "45%"}, "Tauc gap": {"bar": "missed, with an error in a change of 23%, against a bar of 9% and 39% for predicting no change", "least_change_taken_as_resolved": "26%"}, "mean bond length": {"bar": "missed, with an error in a change of 2.7% among films, against a bar of 2% and 22% for predicting no change", "least_change_taken_as_resolved": "4%"}, "mean coordination number": {"bar": "missed, with an error in a change of 13% (15% among films), against a bar of 10% and 69% for predicting no change", "least_change_taken_as_resolved": "17%"}}}, "atoms_in_the_cell": {"Al": 30, "O": 61, "Si": 7, "Sr": 2}, "density_g_per_cm3": 3.149, "youngs_modulus_gpa": 124.49, "mean_coordination": 4.667, "mean_bond_length_angstrom": 1.879, "formation_energy_ev_per_atom": -3.156, "static_dielectric_constant": 9.417, "refractive_index": 1.655, "tauc_gap_ev": 5.809, "bulk_modulus_gpa": 78.992, "shear_modulus_gpa": 50.306, "electronic_dielectric_constant": 2.7, "hse06_gap_between_levels_at_gamma_ev": 5.552, "failures": [], "structure_from_the_learned_potential": {"cubic_cell_side_angstrom": 10.449, "positions_angstrom": {"Al": [[7.166, 1.442, 7.955], [1.442, 4.834, 0.257], [7.879, 5.356, 7.575], [7.17, 3.123, 2.718], [7.307, 5.812, 4.502], [0.031, 7.386, 10.227], [1.122, 9.176, 6.672], [9.128, 4.584, 0.881], [9.711, 3.575, 8.501], [4.419, 2.488, 4.39], [3.024, 9.566, 3.899], [4.092, 4.773, 9.441], [6.127, 8.472, 3.054], [2.782, 6.392, 2.725], [8.551, 1.914, 5.726], [0.148, 10.335, 0.615], [6.624, 4.005, 10.084], [1.973, 2.401, 9.924], [5.804, 5.981, 1.786], [10.086, 3.609, 3.8], [5.696, 7.712, 7.726], [5.452, 0.285, 6.241], [7.757, 7.024, 10.006], [4.031, 3.681, 1.953], [1.966, 1.842, 2.292], [4.92, 8.049, 5.268], [2.394, 6.933, 5.728], [5.197, 4.943, 6.578], [10.252, 5.834, 5.777], [2.479, 4.11, 5.078]], "O": [[0.691, 7.415, 5.685], [6.869, 5.037, 2.974], [10.377, 3.947, 10.205], [9.288, 8.018, 9.081], [1.56, 6.015, 1.54], [3.152, 8.492, 5.486], [0.522, 1.969, 3.429], [4.785, 6.696, 6.564], [0.78, 2.424, 8.387], [3.61, 6.485, 9.301], [4.388, 3.969, 5.416], [7.519, 1.368, 2.53], [9.176, 6.394, 0.544], [4.336, 0.974, 5.163], [4.905, 3.884, 0.339], [2.931, 3.071, 3.548], [0.81, 8.696, 0.59], [2.295, 5.757, 7.05], [7.688, 3.57, 1.037], [5.317, 8.605, 9.147], [9.786, 0.152, 9.579], [6.559, 5.822, 0.183], [9.617, 5.058, 7.252], [9.759, 10.247, 2.148], [5.337, 4.498, 8.259], [5.313, 0.807, 7.932], [7.7, 9.144, 3.104], [8.962, 6.265, 4.679], [2.309, 2.805, 6.253], [0.641, 4.463, 4.963], [7.438, 8.621, 0.264], [4.169, 5.426, 2.214], [2.726, 5.828, 4.416], [1.928, 8.175, 7.973], [8.085, 4.405, 9.057], [5.405, 7.686, 1.725], [9.047, 0.462, 4.467], [5.366, 2.858, 2.915], [6.409, 2.314, 9.363], [0.014, 1.68, 5.902], [5.771, 9.014, 6.483], [9.924, 4.455, 2.375], [6.19, 7.178, 4.328], [7.184, 6.86, 8.212], [1.86, 0.289, 7.152], [7.004, 1.176, 6.16], [2.845, 0.379, 2.654], [2.532, 8.117, 2.892], [7.551, 10.126, 8.588], [9.844, 9.569, 7.073], [1.04, 6.214, 9.437], [8.457, 3.117, 4.38], [2.381, 3.27, 1.218], [4.844, 9.256, 3.899], [5.602, 0.218, 0.069], [1.159, 9.951, 4.676], [6.926, 5.042, 6.103], [2.489, 4.098, 9.431], [1.261, 1.217, 0.667], [3.523, 1.588, 9.692], [8.617, 2.402, 7.531]], "Si": [[5.048, 1.354, 9.439], [9.209, 9.559, 8.53], [0.214, 0.777, 4.518], [1.361, 1.783, 6.984], [6.481, 9.488, 9.812], [2.251, 6.658, 8.416], [8.381, 0.128, 2.931]], "Sr": [[3.385, 9.051, 0.686], [10.318, 7.754, 3.033]]}}, "structure_relaxed_by_dft": {"cubic_cell_side_angstrom": 10.439, "positions_angstrom": {"Al": [[7.163, 1.448, 7.945], [1.439, 4.827, 0.283], [7.872, 5.356, 7.564], [7.166, 3.117, 2.713], [7.307, 5.802, 4.493], [0.02, 7.377, 10.217], [1.107, 9.158, 6.647], [9.118, 4.574, 0.878], [9.705, 3.58, 8.49], [4.414, 2.486, 4.387], [3.032, 9.56, 3.889], [4.09, 4.772, 9.441], [6.129, 8.461, 3.047], [2.788, 6.387, 2.736], [8.546, 1.912, 5.722], [0.151, 10.331, 0.609], [6.623, 4.0, 10.072], [1.958, 2.408, 9.913], [5.795, 5.967, 1.779], [10.076, 3.605, 3.796], [5.679, 7.71, 7.724], [5.447, 0.289, 6.233], [7.743, 7.016, 9.993], [4.029, 3.671, 1.954], [1.957, 1.846, 2.292], [4.922, 8.048, 5.261], [2.412, 6.929, 5.743], [5.189, 4.94, 6.573], [10.25, 5.83, 5.769], [2.477, 4.107, 5.081]], "O": [[0.701, 7.406, 5.677], [6.866, 5.034, 2.964], [10.369, 3.941, 10.192], [9.272, 8.005, 9.067], [1.563, 6.021, 1.55], [3.159, 8.486, 5.469], [0.52, 1.972, 3.429], [4.772, 6.694, 6.556], [0.778, 2.421, 8.384], [3.605, 6.484, 9.304], [4.385, 3.963, 5.411], [7.512, 1.364, 2.528], [9.159, 6.38, 0.54], [4.321, 0.974, 5.161], [4.905, 3.882, 0.346], [2.926, 3.067, 3.547], [0.803, 8.69, 0.58], [2.299, 5.733, 7.048], [7.685, 3.557, 1.033], [5.295, 8.606, 9.143], [9.777, 0.15, 9.563], [6.552, 5.812, 0.179], [9.613, 5.06, 7.244], [9.766, 10.249, 2.149], [5.327, 4.496, 8.253], [5.308, 0.824, 7.917], [7.707, 9.121, 3.09], [8.963, 6.25, 4.666], [2.306, 2.803, 6.257], [0.642, 4.453, 4.96], [7.427, 8.614, 0.263], [4.166, 5.416, 2.223], [2.723, 5.823, 4.423], [1.922, 8.149, 7.937], [8.081, 4.409, 9.046], [5.398, 7.672, 1.722], [9.034, 0.464, 4.464], [5.364, 2.855, 2.916], [6.408, 2.317, 9.354], [0.015, 1.674, 5.898], [5.762, 9.01, 6.485], [9.935, 4.437, 2.359], [6.193, 7.173, 4.329], [7.167, 6.856, 8.206], [1.846, 0.273, 7.154], [6.998, 1.176, 6.149], [2.837, 0.382, 2.653], [2.544, 8.11, 2.891], [7.54, 10.119, 8.58], [9.822, 9.553, 7.05], [1.036, 6.207, 9.44], [8.444, 3.116, 4.371], [2.372, 3.28, 1.222], [4.853, 9.256, 3.891], [5.59, 0.23, 0.072], [1.161, 9.933, 4.678], [6.919, 5.043, 6.096], [2.486, 4.104, 9.432], [1.248, 1.234, 0.671], [3.505, 1.591, 9.675], [8.616, 2.405, 7.518]], "Si": [[5.034, 1.364, 9.426], [9.192, 9.548, 8.512], [0.214, 0.771, 4.51], [1.359, 1.773, 6.982], [6.469, 9.488, 9.805], [2.242, 6.64, 8.414], [8.379, 0.123, 2.927]], "Sr": [[3.386, 9.005, 0.678], [10.327, 7.751, 3.04]]}}, "run_times": ["melt and quench on the learned potential PET-MAD-S 1.6, 5 runs (97 to 100 atoms): 2,886 to 4,397 s each on 4 vCPUs (AMD EPYC, Intel Xeon).", "r²SCAN+rVV10 relaxation in VASP, 6 runs (97 to 100 atoms): 166 to 388 s each on 16 vCPUs (AMD EPYC, Intel Xeon).", "r²SCAN response to a field in VASP, 4 runs (97 to 100 atoms): 463 to 1,135 s each on 16 vCPUs (AMD EPYC, Intel Xeon).", "r²SCAN+rVV10 force constants in VASP, 4 runs (97 to 100 atoms): 259 to 610 s each on 16 vCPUs (AMD EPYC, Intel Xeon).", "r²SCAN+rVV10 elastic constants in VASP, 6 runs (97 to 100 atoms): 527 to 961 s each on 16 vCPUs (AMD EPYC, Intel Xeon).", "HSE06 levels in VASP, 4 runs (97 to 100 atoms): 81 to 149 s each on 16 vCPUs (AMD EPYC, Intel Xeon).", "r²SCAN optical spectrum in VASP, 4 runs (97 to 100 atoms): 346 to 411 s each on 16 vCPUs (AMD EPYC, Intel Xeon).", "melt and quench on the learned potential PET-MAD-S 1.6 (with VASP's single points, to correct its pressure) (97 atoms): 4,998 s on 4 vCPUs (AMD EPYC)."]}